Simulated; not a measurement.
{"film": "Ir", "face": "Ir(211)", "precursor": "Ir(acac)(CO)2", "co_reactants": ["B2H6"], "abbreviations": {"Hacac": "acetylacetone (enol), C5H8O2", "acac": "acetylacetonate, C5H7O2"}, "about": "A calculated cycle of thermal atomic layer deposition (ALD), in growth on one face of the film itself, so it says nothing of nucleation on another material. Its values are calculated, and use a measurement only where they say so. The precursor and the process may never have been tried, and volatility wasn't calculated. * marks an adsorbed species, (g) a gas and (s) a solid. Formulas show which atoms are joined, and no multiple bonds.", "caveat": "In rev-vdW-DF2's tests of this slab with Cl, CO and an adatom, a finer k-mesh than the energies' moved an energy of adsorption by up to 0.008 eV (0.4%), a wider cell (where the site was the same) by 0.009 eV (0.5%), and more held layers by 0.02 eV (1.2%), where the percentages are of those energies' mean size.", "series": ["Thermal ALD on Ir(211) with B2H6, in which the metal's precursor changes", "Thermal ALD on Ir(211) from Ir(acac)(CO)2, in which the co-reactant changes", "Thermal ALD from Ir(acac)(CO)2 and B2H6, in which the film or its face changes"], "conditions": "Ir(acac)(CO)2 at 10 Pa for 2 s, then B2H6 at 100 Pa for 10 s, each followed by 5 s in vacuum. Single BH3 units are in equilibrium with larger molecules, which are taken to land as such units with no barrier.", "method": {"slab": "The slab was cut from the crystal at rev-vdW-DF2's lattice (a = 3.859 Å), and is 8.5 Å thick, with its lowest 50% of atoms held. It has (111) terraces three atoms wide, between (100) steps.", "dft": "Plane-wave PAW DFT in our DFT code. Each adsorbed fragment and each step was calculated alone on a slab about 11 to 14 Å wide. Learned potentials proposed poses and paths, and rev-vdW-DF2 gave the structures and the adsorbates' harmonic vibrations. r²SCAN+rVV10, optB88-vdW and RPBE are single points on those. optB88-vdW is close kin to rev-vdW-DF2, so their agreement shows little. RPBE has no dispersion, and can leave a molecule unbound on those structures, which acts as a false barrier to its landing, so its kinetics means little for bulky precursors.", "network": "The steps were listed by rule: the loss of each ligand, the scissions of small fragments, chosen transfers of H and of ligands, and the ways to volatile products. A step outside that list may be faster. A metal complex or silane that any of our cycles doses is taken only in the pose in which it lands, even where a step makes it on the face. Some have a form that is lower by 0.2 to about 2 eV, so such a step can be far too slow. A larger ligand breaks down only by the one or two routes that a rough search with the learned potential PET-MAD found easiest, and takes H in one order. That choice matters: for one Ru precursor, adding other cycles' carbon fragments cut the growth 7 to 600 times, and the precursor's own deposition thousands of times.", "rates": "Harmonic transition-state theory, on the adsorbates' own modes less a saddle's lowest, with those under 50 cm⁻¹ raised to that, and ideal gases with their full entropy. There's no tunnelling, and equivalent paths count once. Diffusion and a molecule's landing in its adsorbed state are assumed to have no barrier. An atom joins or leaves a solid, with no barrier, as a bare adatom. On a flat face a lone one usually lies well above the solid, so the last ligand may leave more easily at a real step or island. A metal atom can also do so with one of the face's O, as at a kink, and in a further run with one halogen. Either can give etching, which may or may not be real. Where DFT's layers of a compound film's own elements, or of Al or Zn, gather into islands, atoms also pass straight between those and the solids, which can speed etching as well as growth, though a step's values are a lone adatom's. Other atoms first have to leave theirs.", "simulation": "Our own mean-field rate equations, with 15 sites a nm² and nothing fitted to measurements, ran from the clean face for up to 100 cycles. Residues can go on building up for thousands, so even a growth that isn't marked as still changing may later fall, or stop. By-products never return, one with a metal, Si or B but no C or H leaves no faster than its vapour pressure in that functional allows (where it isn't also a reactant, and the calculated solids and 100 Pa of O2 can make it up; RPBE's is often many powers of ten above the others', and can give false etching), and the face keeps its structure. In a cycle, residues stay on top and block the face, and a solid that their chemical potentials favour is only noted. The precursor was also run by itself, on the steps that all its cycles on this face share, and once more with its metal's carbides, nitrides, oxides and phosphides free to grow and one atomic layer of the film within reach. Any carbon of its own can also become graphite, with no barrier, in a third such run, and in no other. In those three its own O, and its N except on a nitride, are crowded as its other fragments are. No other solid has a surface of its own, so the model can miss the growth of an oxide that ends a real window. The cycles ended sooner only where they repeated exactly, or were very slow to integrate. Any others are marked as still changing if their deposit varied by over 5% plus 0.005 atoms a nm² in the last 30, unless they swing. A swing's mean can depend on the time steps. Si or B that nothing takes up stays adsorbed, so its dose limits itself by assumption. Bare foreign adatoms that are under 1e-20 a site name no solid, unless the face also holds islands of them, or bare carbon chains.", "crowding": "A fragment's binding weakens as in DFT's layers of it, or of one with the same two or more atoms other than H, and steeply beyond the densest, which a small cell can make too sharp for a large ligand. Any other, and NH3, is raised by the layer's spreading pressure times its van der Waals footprint, and if it's volatile by at most its binding. Any attraction in DFT's layers is left out, unless single atoms gather into islands. A gas with a calculated vapour pressure counts as volatile above 1e-4 Pa, a sharp switch that can itself start or stop the growth. Only this cycle's own layers lend their curves, so another cycle on this face may crowd the same fragment differently. A molecule that may lie on top of the layer takes almost no room, so one that evaporates slowly can pile up past a layer. A metal complex's saddle is raised as its reactants are, and any other by the mean of its two sides. There are no hydrogen bonds between unlike species, so NH3 and H2O are hindered too much. In 5678 of our rev-vdW-DF2 calculations of a fragment or a saddle in a layer of another, made after this rule was chosen, the mean rise was 0.52 eV, and 0.80 eV by this rule, whose mean error was 0.50 eV (77% of the rises' mean size). 40% of those layers were of O, CO, Cl or F, and 75% on pure metals. A full layer can jam, since a step's products need their whole size in it, which can give a false lack of growth. Growth can be very sensitive to those sizes: making one residue 7% smaller cut one cycle's a hundredfold, and giving fragments that differ only in H their own sizes, in place of one, moved some onsets by over 200 K, in several functionals alike. The model also assumes that H crowds only H, that bare metal atoms crowd only each other, that a co-reactant's own O, N, halogen, Si, B, Al or Zn species crowd only each other (but for O beside a halide or oxide precursor), and that all the rest crowd each other. In DFT's layers those groups do crowd each other. The assumption stands in for a real layer's defects and for reactions on top of it, so the groups' amounts can add up to more than a real face holds. One further run has a single group. Where a layer was calculated in two cells, and its lone fragment binds more strongly in the wider one than in the narrower, that gain is left out, as is any smaller repulsion. B with one or two H or halogens and no layer of its own is assumed to be crowded as B is, since by its footprint a full layer of B could never leave."}, "checks_against_measurements": ["This model missed our pass mark against published processes (70% of each outcome right, and temperatures within 50 K, better than guessing their median and 75% in order). So did an earlier version, whose cases guided its changes. It ran at its own doses, on flat faces, and is fitted to no case, but wasn't built blind to any. Growth counted, self-limited or not, at any temperature that the paper tried, unless one foreign solid stayed favoured. The figures are rev-vdW-DF2's. Its new cases are too few for a pass. Of 6 processes that grew the metal, it grew it in 3, but all of those are just old cases with one more dose. In 6 that grew an oxide or a nitride, it grew no metal, but nothing else either. For 7 precursors, its temperatures of decomposition were a mean 219 K from the published ones (42% of the absolute temperature; +162 K with its sign), or 120 K (23%; +40 K) if their carbon can become graphite, against 85 K for guessing their median. Many of the published ones are only upper bounds, and one is disputed. On the old cases, which are no test of the changes, it grew the metal in 19 of the 24 that did (RPBE in 4, and rev-vdW-DF2 in 2 if every adsorbate crowds every other), and wrongly in 3 of the 11 that didn't. It was off by 78 K (16%; +58 K) in 18 lowest reported temperatures of growth, against 47 K for guessing, and by 267 K (50%; +255 K) in 8 of decomposition, or 126 K (24%; +37 K) with graphite, against 86 K. Temperatures outside 50 to 650 °C count as those ends, and without graphite 9 of the 15 precursors didn't decompose below 650 °C. Most of the processes that grew the metal burn the ligands of Ru, Rh or Ir, and none confirms the model's growth from a chloride, or of a silicide or an aluminide.", "Against the tabulated enthalpies of 26 whole reactions of 12 precursors (halides, carbonyls and RuO₄), for each molecule of precursor, the mean absolute error was 1.57 eV (47% of the mean size) in rev-vdW-DF2, 1.59 (47%) in r²SCAN+rVV10, 1.94 (57%) in optB88-vdW and 1.76 (52%) in RPBE. Every one was too far uphill in every method, so the methods' spread doesn't show this error. VASP repeated three of them in all but RPBE, and was a further 0.05 to 0.36 eV uphill (2% to 13% of the error). In rev-vdW-DF2, 93 differences between them of over 0.3 eV (5.1 on average) were 15% off, and 95% had the right sign. So rev-vdW-DF2 missed our pass mark (0.5 eV and 15%). For 3 that burn two precursors' ligands, the mean absolute error was 5.53 eV (8.9% of the mean size) in rev-vdW-DF2, 4.46 (7.1%) in r²SCAN+rVV10, 5.67 (9.1%) in optB88-vdW and 4.88 (7.8%) in RPBE. So rev-vdW-DF2 missed our pass mark (the same).", "Against 15 barriers of small molecules on Ru, Rh, Ir and NiAl, derived from measurements (three are those of functionals that match molecular beams, one of them RPBE), the mean absolute error was 0.41 eV (46% of the mean size) in rev-vdW-DF2, 0.50 (55%) in r²SCAN+rVV10, 0.35 (39%) in optB88-vdW and 0.16 (18%) in RPBE. On average rev-vdW-DF2 put the 7 from the gas 0.56 eV (77%) too low, the 5 splittings on the surface 0.29 eV (31%) too low and the 3 recombinations 0.28 eV (22%) too high. In rev-vdW-DF2, 29 differences between them of over 0.2 eV (0.87 on average) were 58% off, and 86% had the right sign. So rev-vdW-DF2 missed our pass mark (0.2 eV and 25%, with differences under 50% off and 85% right in sign). RPBE met it. Trends between faces are barely tested. No measured case had a halogen, a precursor or a large ligand, or was on Mo or a silicide.", "Against 9 binding energies of H, O and small molecules on Ru, Rh and Ir, derived from measurements, the mean absolute error was 0.33 eV (29% of the mean size) in rev-vdW-DF2, 0.49 (43%) in r²SCAN+rVV10, 0.33 (29%) in optB88-vdW and 0.29 (25%) in RPBE. In rev-vdW-DF2, all of them were too strong. RPBE's error is mostly that of NH₃ and two alkanes, which it binds too weakly or not at all. In rev-vdW-DF2, 7 differences between them of over 0.2 eV (0.61 on average) were 25% off, and 100% had the right sign. So rev-vdW-DF2 missed our pass mark (0.2 eV and 25%, with differences under 50% off and 85% right in sign). Trends between faces are barely tested. No measured case had a halogen, a precursor or a large ligand, or was on Mo or a compound."], "this_network": {"fragments": 67, "steps": {"with a saddle": 92, "with no saddle on their lowest proposed path": 4}, "layers": 13}, "how_steps_are_given": "Each functional's list is the reaction energy and the barrier (electronic, in eV), and log10 of the rate constant per second at 200, 300 and 400 °C. All are for the bare face, and count from reactants that lie apart, so crowding changes them. A rate is the constant times each reactant's coverage, and a landing's is for one site at its dose's pressure. The bonds and the prefactor are rev-vdW-DF2's, and the prefactor goes with the electronic barrier at 300 °C. The lists of fastest steps rank only scissions, chosen transfers and desorption, and not additions or most other reverse steps, which may be faster.", "cycle": {"simulation": "rev-vdW-DF2's at 400 °C", "outcome": "no growth of Ir, with solid B favoured", "route": "A closed route for one unit of film, which doesn't run at any useful rate. It's pieced together from the commonest steps in any of that simulation's cycles, with a preference for taking up a co-reactant and for ordinary by-products.", "net": {"reaction": "Ir(acac)(CO)2(g) + 1/2 BH3(g) → Ir(s) + 1/2 BH2OC(CH3)(CHC(CH3)(O))(g) + 2 CHCOH(g) + 1/2 CO2(g)", "electronic energy, and free energy at 200, 300 and 400 °C with each gas at 1 bar, in eV": {"rev-vdW-DF2": [4.03, 2.73, 2.48, 2.22], "r²SCAN+rVV10": [4.26, 2.96, 2.71, 2.46], "optB88-vdW": [4.22, 2.92, 2.67, 2.42], "RPBE": [4.23, 2.93, 2.68, 2.43]}, "agreement": "The functionals agree on the sign at 300 °C, where they differ by up to 0.23 eV, or 9% of its mean size.", "by_other_methods": {"about": "Enthalpy at 298 K, partly from measurement. The gases and the solid's free atoms are in each method, in Gaussians, with rev-vdW-DF2's vibrations. The atoms condense by their elements' measured enthalpies of sublimation (CRC Handbook, 2000), and a compound forms from its elements in rev-vdW-DF2. It has no spin–orbit coupling, whose lowering of a heavy atom would put deposition further downhill. No rate or simulation uses it. Against the tabulated enthalpies of 12 reductions of gaseous halides and oxides by H₂, the mean absolute error was 0.46 eV (20% of the mean size) in ωB97M-V, 0.55 (23%) in ωB97M(2) and 0.35 (15%) in CCSD(T). So ωB97M-V missed our pass mark (0.5 eV and 15%). On the 26 reactions by which the slabs' methods were checked, the mean absolute error was 0.72 eV (21% of the mean size) in ωB97M-V, 0.85 (25%) in ωB97M(2) and 0.32 (9.4%) in CCSD(T). On the 3 that burn ligands, the mean absolute error was 1.68 eV (2.7% of the mean size) in ωB97M-V, 1.68 (2.7%) in ωB97M(2) and 0.32 (2.1%) in CCSD(T) (on the 1 that gave a value). No scored case had Rh or Ir.", "enthalpy_at_25_°C_eV": {"CCSD(T)": 4.18, "ωB97M-V": 3.8, "ωB97M(2)": 4.64}}}, "doses": [{"dose": "Ir(acac)(CO)2", "sum": "Ir(acac)(CO)2(g) + 1/2 B* + 3/2 H* → Ir(s) + 1/2 BH2OC(CH3)(CHC(CH3)(O))(g) + 2 CHCOH(g) + 1/2 CO2(g)", "steps": [{"step": "Ir(acac)(CO)2(g) → Ir(acac)(CO)2*", "rev-vdW-DF2": [-4.36, 0.0, 3.6, 3.6, 3.6], "r²SCAN+rVV10": [-5.1, 0.0, 3.6, 3.6, 3.6], "optB88-vdW": [-4.24, 0.0, 3.6, 3.6, 3.6], "RPBE": [-1.97, 0.0, 3.6, 3.6, 3.6]}, {"step": "Ir(acac)(CO)2* → Ir(CO)2* + acac*", "rev-vdW-DF2": [-0.71, 0.06, 12.4, 12.5, 12.5], "r²SCAN+rVV10": [-0.69, 0.1, 11.9, 12.1, 12.2], "optB88-vdW": [-0.63, 0.04, 12.6, 12.7, 12.7], "RPBE": [-1.01, 0.0, 13.0, 13.1, 13.1], "bonds_at_the_saddle": "Ir–O 2.85 Å", "log10_prefactor": 13.0}, {"step": "acac* → CH3C(O)CC(CH3)O* + H*", "times": "1/2", "rev-vdW-DF2": [-0.38, 0.55, 8.3, 9.2, 9.8], "r²SCAN+rVV10": [-0.44, 0.57, 8.1, 9.0, 9.7], "optB88-vdW": [-0.37, 0.57, 8.2, 9.1, 9.7], "RPBE": [-0.48, 0.51, 8.8, 9.6, 10.1], "bonds_at_the_saddle": "C–H 1.49 Å", "log10_prefactor": 14.1}, {"step": "CH3C(O)CC(CH3)O* → CH3C(O)CC(CH2)O* + H*", "times": "1/2", "rev-vdW-DF2": [-0.12, 0.86, 4.5, 5.8, 6.7], "r²SCAN+rVV10": [-0.32, 0.89, 4.1, 5.5, 6.5], "optB88-vdW": [0.01, 0.89, 4.2, 5.6, 6.6], "RPBE": [0.61, 1.15, 1.4, 3.2, 4.6], "bonds_at_the_saddle": "C–H 1.93 Å", "log10_prefactor": 13.4}, {"step": "CH3C(O)CC(CH2)O* → CH3C(O)CC(CH)O* + H*", "times": "1/2", "rev-vdW-DF2": [-0.3, 0.63, 7.4, 8.3, 9.0], "r²SCAN+rVV10": [-0.48, 0.54, 8.4, 9.1, 9.7], "optB88-vdW": [-0.16, 0.77, 5.9, 7.1, 8.0], "RPBE": [-0.13, 0.81, 5.5, 6.8, 7.7], "bonds_at_the_saddle": "C–H 1.43 Å", "log10_prefactor": 13.9}, {"step": "CH3C(O)CC(CH)O* → CH2C(O)CC(CH)O* + H*", "times": "1/2", "rev-vdW-DF2": [-0.44, 0.71, 6.0, 7.1, 7.9], "r²SCAN+rVV10": [-0.49, 0.65, 6.6, 7.6, 8.3], "optB88-vdW": [-0.41, 0.79, 5.1, 6.3, 7.2], "RPBE": [-0.4, 0.91, 3.8, 5.3, 6.3], "bonds_at_the_saddle": "C–H 1.37 Å", "log10_prefactor": 13.3}, {"step": "CH2C(O)CC(CH)O* → CH2C(O)CCO* + CH*", "times": "1/2", "rev-vdW-DF2": [-0.09, 1.33, 0.4, 2.8, 4.5], "r²SCAN+rVV10": [-0.07, 1.38, -0.2, 2.3, 4.1], "optB88-vdW": [-0.05, 1.35, 0.2, 2.6, 4.3], "RPBE": [-0.26, 1.31, 0.6, 3.0, 4.6], "bonds_at_the_saddle": "C–C 2.25 Å", "log10_prefactor": 14.5}, {"step": "CH2C(O)CCO* → CHC(O)CCO* + H*", "times": "1/2", "rev-vdW-DF2": [-0.11, 0.64, 8.2, 9.2, 9.9], "r²SCAN+rVV10": [-0.22, 0.67, 7.8, 8.9, 9.6], "optB88-vdW": [-0.02, 0.67, 7.8, 8.9, 9.6], "RPBE": [-0.21, 0.47, 10.0, 10.7, 11.2], "bonds_at_the_saddle": "C–H 1.48 Å", "log10_prefactor": 14.8}, {"step": "CHC(O)CCO* → CHC(C)O* + CO*", "times": "1/2", "rev-vdW-DF2": [-1.73, 0.51, 8.3, 9.2, 9.9], "r²SCAN+rVV10": [-1.87, 0.59, 7.5, 8.5, 9.3], "optB88-vdW": [-1.75, 0.46, 8.8, 9.6, 10.2], "RPBE": [-2.02, 0.45, 9.0, 9.8, 10.3], "bonds_at_the_saddle": "C–C 1.93 Å", "log10_prefactor": 13.7}, {"step": "Ir(CO)2* → Ir(CO)* + CO*", "rev-vdW-DF2": [-0.34, 0.08, 12.1, 12.2, 12.3], "r²SCAN+rVV10": [-0.41, 0.05, 12.3, 12.4, 12.5], "optB88-vdW": [-0.35, 0.06, 12.2, 12.3, 12.4], "RPBE": [-0.48, 0.05, 12.4, 12.5, 12.5], "bonds_at_the_saddle": "Ir–C 2.37 Å", "log10_prefactor": 12.9}, {"step": "CHC(C)O* → CCO* + CH*", "times": "1/2", "rev-vdW-DF2": [-0.02, 0.92, 4.3, 5.9, 7.1], "r²SCAN+rVV10": [-0.06, 0.97, 3.8, 5.5, 6.7], "optB88-vdW": [0.04, 0.9, 4.4, 6.1, 7.2], "RPBE": [0.0, 0.91, 4.3, 5.9, 7.1], "bonds_at_the_saddle": "C–C 2.20 Å", "log10_prefactor": 14.0}, {"step": "Ir(CO)* → Ir* + CO*", "rev-vdW-DF2": [-0.03, 0.45, 8.0, 8.8, 9.3], "r²SCAN+rVV10": [-0.07, 0.46, 7.9, 8.7, 9.3], "optB88-vdW": [-0.03, 0.46, 7.8, 8.6, 9.2], "RPBE": [-0.01, 0.52, 7.1, 8.1, 8.8], "bonds_at_the_saddle": "Ir–C 2.41 Å", "log10_prefactor": 12.7}, {"step": "CO* → C* + O*", "times": "1/2", "rev-vdW-DF2": [0.77, 2.07, -9.9, -6.1, -3.5], "r²SCAN+rVV10": [0.7, 2.1, -10.2, -6.4, -3.7], "optB88-vdW": [0.83, 2.17, -11.0, -7.0, -4.3], "RPBE": [1.08, 2.54, -14.8, -10.2, -7.0], "bonds_at_the_saddle": "C–O 1.97 Å", "log10_prefactor": 12.1}, {"step": "CO* + O* → CO2*", "times": "1/2", "rev-vdW-DF2": [1.27, 1.66, -5.4, -2.3, -0.1], "r²SCAN+rVV10": [1.4, 1.81, -7.0, -3.6, -1.3], "optB88-vdW": [1.28, 1.67, -5.5, -2.4, -0.2], "RPBE": [1.3, 1.84, -7.3, -3.9, -1.5], "bonds_at_the_saddle": "C–O 1.68 Å", "log10_prefactor": 12.3}, {"step": "CO2* → CO2(g)", "times": "1/2", "rev-vdW-DF2": [0.62, 0.62, 9.2, 10.3, 11.0], "r²SCAN+rVV10": [0.79, 0.79, 7.4, 8.8, 9.7], "optB88-vdW": [0.61, 0.61, 9.3, 10.3, 11.1], "RPBE": [0.07, 0.07, 13.0, 13.1, 13.1], "log10_prefactor": 15.7}, {"step": "CH* → C* + H*", "rev-vdW-DF2": [0.05, 0.94, 4.4, 6.0, 7.1], "r²SCAN+rVV10": [-0.08, 0.89, 4.9, 6.4, 7.4], "optB88-vdW": [0.09, 0.99, 3.9, 5.5, 6.7], "RPBE": [0.12, 0.99, 3.9, 5.5, 6.7], "bonds_at_the_saddle": "C–H 1.51 Å", "log10_prefactor": 14.2}, {"step": "CO* + C* → CCO*", "times": "3/2", "rev-vdW-DF2": [1.06, 1.41, -2.2, 0.4, 2.2], "r²SCAN+rVV10": [1.23, 1.54, -3.7, -0.8, 1.2], "optB88-vdW": [1.14, 1.45, -2.6, 0.0, 1.9], "RPBE": [1.28, 1.42, -2.4, 0.2, 2.1], "bonds_at_the_saddle": "C–C 1.76 Å", "log10_prefactor": 12.7}, {"step": "CCO* + H* → CCOH*", "times": "2", "rev-vdW-DF2": [0.12, 1.27, -0.6, 1.8, 3.4], "r²SCAN+rVV10": [0.18, 1.36, -1.5, 1.0, 2.7], "optB88-vdW": [0.14, 1.26, -0.4, 1.9, 3.5], "RPBE": [0.16, 1.4, -1.9, 0.7, 2.4], "bonds_at_the_saddle": "O–H 1.39 Å", "log10_prefactor": 13.0}, {"step": "CCOH* + H* → CHCOH*", "times": "2", "rev-vdW-DF2": [0.2, 0.83, 4.3, 5.8, 6.9], "r²SCAN+rVV10": [0.22, 0.88, 3.7, 5.3, 6.5], "optB88-vdW": [0.13, 0.83, 4.3, 5.8, 6.9], "RPBE": [0.27, 0.85, 4.1, 5.7, 6.8], "bonds_at_the_saddle": "C–H 1.51 Å", "log10_prefactor": 13.1}, {"step": "CHCOH* → CHCOH(g)", "times": "2", "rev-vdW-DF2": [4.09, 4.09, -24.2, -16.7, -11.5], "r²SCAN+rVV10": [4.55, 4.55, -29.1, -20.8, -15.0], "optB88-vdW": [3.9, 3.9, -22.2, -15.1, -10.1], "RPBE": [3.06, 3.06, -13.3, -7.7, -3.9], "log10_prefactor": 19.2}, {"step": "B* + H* → BH*", "times": "1/2", "rev-vdW-DF2": [0.45, 0.69, 5.9, 7.2, 8.1], "r²SCAN+rVV10": [0.62, 0.85, 4.2, 5.8, 6.9], "optB88-vdW": [0.36, 0.64, 6.4, 7.6, 8.5], "RPBE": [0.4, 0.67, 6.1, 7.4, 8.3], "bonds_at_the_saddle": "B–H 1.26 Å", "log10_prefactor": 13.2}, {"step": "BH* + H* → BH2*", "times": "1/2", "rev-vdW-DF2": [0.86, 0.89, 3.6, 5.2, 6.4], "r²SCAN+rVV10": [0.9, 0.93, 3.1, 4.8, 6.1], "optB88-vdW": [0.82, 0.86, 4.0, 5.5, 6.7], "RPBE": [0.82, 0.86, 3.9, 5.5, 6.6], "bonds_at_the_saddle": "B–H 1.67 Å", "log10_prefactor": 13.1}, {"step": "acac* + BH2* → BH2OC(CH3)(CHC(CH3)(O))*", "times": "1/2", "note": "In DFT further bonds parted beyond its top.", "rev-vdW-DF2": [0.13, 0.93, 2.4, 4.1, 5.3], "r²SCAN+rVV10": [0.28, 1.08, 0.8, 2.9, 4.3], "optB88-vdW": [-0.01, 0.9, 2.7, 4.4, 5.6], "RPBE": [0.22, 1.19, -0.4, 1.9, 3.4], "bonds_at_the_saddle": "B–O 1.60 Å", "log10_prefactor": 12.3}, {"step": "BH2OC(CH3)(CHC(CH3)(O))* → BH2OC(CH3)(CHC(CH3)(O))(g)", "times": "1/2", "rev-vdW-DF2": [2.7, 2.7, -10.6, -5.6, -2.1], "r²SCAN+rVV10": [3.25, 3.25, -16.5, -10.5, -6.3], "optB88-vdW": [2.62, 2.62, -9.7, -4.9, -1.5], "RPBE": [1.13, 1.13, 6.0, 8.1, 9.6], "log10_prefactor": 18.1}, {"step": "Ir* → Ir(s)", "reaction_energy_eV": {"rev-vdW-DF2": -0.52, "r²SCAN+rVV10": -0.51, "optB88-vdW": -0.49, "RPBE": -0.47}}]}, {"dose": "B2H6", "sum": "1/2 BH3(g) → 1/2 B* + 3/2 H*", "steps": [{"step": "BH3(g) → BH3*", "times": "1/2", "rev-vdW-DF2": [-2.45, 0.0, 0.8, 2.4, 3.6], "r²SCAN+rVV10": [-2.79, 0.0, 0.1, 1.9, 3.2], "optB88-vdW": [-2.2, 0.0, 1.4, 2.9, 4.0], "RPBE": [-1.85, 0.0, 1.3, 2.9, 4.0]}, {"step": "BH3* → BH2* + H*", "times": "1/2", "note": "Its lowest proposed path had no saddle. Any further barrier is the height of a pose on that path over the lowest one. In DFT further bonds parted beyond its top.", "rev-vdW-DF2": [-0.77, 0.0, 13.0, 13.1, 13.1], "r²SCAN+rVV10": [-0.91, 0.0, 13.0, 13.1, 13.1], "optB88-vdW": [-0.74, 0.0, 13.0, 13.1, 13.1], "RPBE": [-0.8, 0.0, 13.0, 13.1, 13.1], "log10_prefactor": 13.1}, {"step": "BH2* → BH* + H*", "times": "1/2", "rev-vdW-DF2": [-0.86, 0.04, 13.0, 13.1, 13.1], "r²SCAN+rVV10": [-0.9, 0.03, 13.0, 13.1, 13.1], "optB88-vdW": [-0.82, 0.04, 13.0, 13.1, 13.1], "RPBE": [-0.82, 0.04, 13.0, 13.1, 13.1], "bonds_at_the_saddle": "B–H 1.67 Å", "log10_prefactor": 13.4}, {"step": "BH* → B* + H*", "times": "1/2", "rev-vdW-DF2": [-0.45, 0.24, 10.9, 11.3, 11.6], "r²SCAN+rVV10": [-0.62, 0.23, 11.0, 11.4, 11.6], "optB88-vdW": [-0.36, 0.28, 10.5, 10.9, 11.3], "RPBE": [-0.4, 0.27, 10.6, 11.0, 11.3], "bonds_at_the_saddle": "B–H 1.26 Å", "log10_prefactor": 13.4}]}]}, "competing_reactions": {"fastest_steps_of_each_reactant_and_ligand": {"Ir(acac)(CO)2*": [{"step": "Ir(acac)(CO)2* → Ir(acac)(CO)* + CO*", "rev-vdW-DF2": [-0.58, 0.02, 12.5, 12.6, 12.6], "r²SCAN+rVV10": [-0.63, 0.0, 12.7, 12.7, 12.7], "optB88-vdW": [-0.56, 0.01, 12.7, 12.7, 12.7], "RPBE": [-0.76, 0.0, 12.9, 12.9, 12.9], "bonds_at_the_saddle": "Ir–C 2.34 Å", "log10_prefactor": 12.7}, {"step": "Ir(acac)(CO)2* → Ir(CO)2* + acac*", "values": "as above"}, {"step": "Ir(acac)(CO)2* → Ir(CH3C(O)CC(CH3)O)(CO)2* + H*", "rev-vdW-DF2": [-0.46, 1.04, 4.2, 5.9, 7.1], "r²SCAN+rVV10": [-0.48, 1.1, 3.5, 5.3, 6.6], "optB88-vdW": [-0.38, 1.12, 3.3, 5.2, 6.5], "RPBE": [-0.58, 0.93, 5.3, 6.8, 7.9], "bonds_at_the_saddle": "C–H 1.52 Å", "log10_prefactor": 15.0}, {"step": "Ir(acac)(CO)2* → Ir(acac)(CO)2(g)", "rev-vdW-DF2": [4.36, 4.36, -28.1, -20.1, -14.4], "r²SCAN+rVV10": [5.1, 5.1, -36.0, -26.6, -20.0], "optB88-vdW": [4.24, 4.24, -26.9, -19.1, -13.6], "RPBE": [1.97, 1.97, -2.7, 0.9, 3.4], "log10_prefactor": 18.3}], "BH3*": [{"step": "BH3* → BH2* + H*", "values": "as above"}, {"step": "BH3* → BH3(g)", "rev-vdW-DF2": [2.45, 2.45, -9.8, -5.3, -2.1], "r²SCAN+rVV10": [2.79, 2.79, -13.4, -8.3, -4.6], "optB88-vdW": [2.2, 2.2, -7.2, -3.1, -0.2], "RPBE": [1.85, 1.85, -3.5, 0.0, 2.4], "log10_prefactor": 16.3}], "acac*": [{"step": "acac* → CH3C(O)CC(CH3)O* + H*", "values": "as above"}, {"step": "acac* → CH3C(CH)O* + CH3CO*", "rev-vdW-DF2": [-0.55, 0.65, 6.5, 7.7, 8.5], "r²SCAN+rVV10": [-0.6, 0.68, 6.2, 7.4, 8.3], "optB88-vdW": [-0.56, 0.64, 6.7, 7.8, 8.6], "RPBE": [-0.72, 0.66, 6.5, 7.6, 8.5], "bonds_at_the_saddle": "C–C 2.10 Å", "log10_prefactor": 13.4}], "CO*": [{"step": "CO* → CO(g)", "rev-vdW-DF2": [2.45, 2.45, -9.7, -5.3, -2.3], "r²SCAN+rVV10": [2.71, 2.71, -12.5, -7.6, -4.2], "optB88-vdW": [2.4, 2.4, -9.1, -4.8, -1.9], "RPBE": [2.14, 2.14, -6.4, -2.6, 0.1], "log10_prefactor": 16.2}, {"step": "CO* → C* + O*", "values": "as above"}]}, "the_precursor_alone": {"about": "One dose and purge of the precursor on the clean face at 400 °C, in rev-vdW-DF2's simulation.", "gases_given_off_less_taken_up_per_nm2": {"CO(g)": 16, "H2(g)": 14, "Ir(acac)(CO)2(g)": -4.5, "CH2CO(g)": 1.8, "C2H2(g)": 0.34, "CH3CHO(g)": 0.13}, "left_on_each_nm2": {"C2*": 5.5}, "one_of_its_routes": "Ir(acac)(CO)2(g) → Ir(s) + 2 CH2CO(g) + 2 CO(g) + 3/2 H2(g) + 1/2 C2*", "steps": [{"step": "Ir(acac)(CO)2(g) → Ir(acac)(CO)2*", "values": "as above"}, {"step": "Ir(acac)(CO)2* → Ir(CO)2* + acac*", "values": "as above"}, {"step": "acac* → CH3C(CH)O* + CH3CO*", "values": "as above"}, {"step": "CH3C(CH)O* → CH3CO* + CH*", "rev-vdW-DF2": [-0.5, 1.0, 2.5, 4.3, 5.5], "r²SCAN+rVV10": [-0.59, 1.05, 2.0, 3.9, 5.2], "optB88-vdW": [-0.44, 1.09, 1.6, 3.5, 4.9], "RPBE": [-0.51, 1.11, 1.4, 3.4, 4.7], "bonds_at_the_saddle": "C–C 1.78 Å", "log10_prefactor": 13.1}, {"step": "Ir(CO)2* → Ir(CO)* + CO*", "values": "as above"}, {"step": "CH3CO* → CH2CO* + H*", "times": "2", "rev-vdW-DF2": [0.04, 1.0, 3.5, 5.1, 6.2], "r²SCAN+rVV10": [0.0, 0.93, 4.3, 5.7, 6.8], "optB88-vdW": [0.1, 1.11, 2.3, 4.1, 5.4], "RPBE": [0.13, 1.13, 2.2, 4.0, 5.3], "bonds_at_the_saddle": "C–H 1.49 Å", "log10_prefactor": 13.9}, {"step": "CH2CO* → CH2CO(g)", "times": "2", "rev-vdW-DF2": [2.22, 2.22, -6.1, -2.2, 0.6], "r²SCAN+rVV10": [2.44, 2.44, -8.5, -4.1, -1.1], "optB88-vdW": [2.17, 2.17, -5.6, -1.8, 0.9], "RPBE": [1.55, 1.55, 1.0, 3.7, 5.6], "log10_prefactor": 17.3}, {"step": "Ir(CO)* → Ir* + CO*", "values": "as above"}, {"step": "CO* → CO(g)", "times": "2", "values": "as above"}, {"step": "CH* → C* + H*", "times": "1/2", "values": "as above"}, {"step": "CH* + C* → CHC*", "times": "1/2", "rev-vdW-DF2": [-0.23, 1.12, 1.4, 3.5, 4.9], "r²SCAN+rVV10": [-0.16, 1.18, 0.8, 3.0, 4.5], "optB88-vdW": [-0.19, 1.12, 1.4, 3.4, 4.9], "RPBE": [-0.15, 1.17, 0.9, 3.0, 4.5], "bonds_at_the_saddle": "C–C 2.28 Å", "log10_prefactor": 13.3}, {"step": "CHC* → C2* + H*", "times": "1/2", "rev-vdW-DF2": [0.2, 1.07, 3.0, 4.9, 6.1], "r²SCAN+rVV10": [0.09, 1.04, 3.3, 5.1, 6.3], "optB88-vdW": [0.26, 1.13, 2.4, 4.3, 5.7], "RPBE": [0.26, 1.14, 2.4, 4.3, 5.6], "bonds_at_the_saddle": "C–H 1.53 Å", "log10_prefactor": 14.3}, {"step": "2 H* → H2*, with no saddle by assumption", "times": "3/2", "note": "Many starts of H2* fell apart as they relaxed on the learned potential PET-MAD, so the simulation lets it split and rejoin with no saddle, beside any path that has one. DFT didn't test that.", "reaction_energy_eV": {"rev-vdW-DF2": 1.48, "r²SCAN+rVV10": 1.76, "optB88-vdW": 1.35, "RPBE": 1.31}}, {"step": "H2* → H2(g)", "times": "3/2", "rev-vdW-DF2": [0.06, 0.06, 11.6, 11.6, 11.5], "r²SCAN+rVV10": [0.07, 0.07, 11.5, 11.5, 11.4], "optB88-vdW": [0.07, 0.07, 11.4, 11.4, 11.4], "RPBE": [-0.02, 0.0, 12.4, 12.2, 12.1], "log10_prefactor": 12.1}, {"step": "Ir* → Ir(s)", "values": "as above"}]}, "by_thermodynamics": {"about": "Each reactant's most favourable overall reaction by itself or with the film, whatever its rate, among the calculated solids and this network's gases, by rev-vdW-DF2's free energy at 300 °C.", "Ir(acac)(CO)2": {"reaction": "Ir(acac)(CO)2(g) → Ir(s) + 13/4 C(s) + 2 CO2(g) + 7/4 CH4(g)", "electronic energy, and free energy at 200, 300 and 400 °C with each gas at 1 bar, in eV": {"rev-vdW-DF2": [-2.57, -4.21, -4.52, -4.82], "r²SCAN+rVV10": [-2.59, -4.23, -4.54, -4.84], "optB88-vdW": [-2.44, -4.08, -4.39, -4.69], "RPBE": [-2.17, -3.81, -4.12, -4.43]}, "agreement": "The functionals agree on the sign at 300 °C, where they differ by up to 0.42 eV, or 10% of its mean size."}, "B2H6": {"reaction": "2 Ir(s) + B2H6(g) → 2 IrB(s) + 3 H2(g)", "electronic energy, and free energy at 200, 300 and 400 °C with each gas at 1 bar, in eV": {"rev-vdW-DF2": [-0.9, -2.27, -2.48, -2.7], "r²SCAN+rVV10": [-0.87, -2.24, -2.45, -2.67], "optB88-vdW": [-0.77, -2.14, -2.35, -2.57], "RPBE": [-0.65, -2.02, -2.23, -2.45]}, "agreement": "The functionals agree on the sign at 300 °C, where they differ by up to 0.25 eV, or 11% of its mean size."}}, "decomposition_in_the_gas": {"method": "Single points in Gaussian bases in our DFT code, on PBE0-D3(BJ) structures, for the single steps that a search with the learned potential OrbMol-v2 found likeliest. Saddles have transition-state theory's rates, and bonds that break without one a ceiling, from rejoining at every collision. The rates are for 10 Pa of the vapour in 100 Pa of N2, and are forward ones alone, so less is lost where the products rejoin. Surfaces, chains and routes of several steps aren't counted, and can be far faster. Against 5 measured rates of silanes' and aluminium alkyls' eliminations at high pressure, the rates were off by a mean factor of 18.1 in ωB97M-V, 19.8 in PBE0-D3(BJ) and 86.0 in r²SCAN-D4. As free-energy barriers, in ωB97M-V, 8 differences between them of over 0.2 eV (0.68 on average) were 29% off, and 100% had the right sign. So ωB97M-V missed our pass mark (tenfold, with differences under 50% off and 85% right in sign). No transition metal's rate was checked, nor the slowing at low pressure. These rates aren't in the simulation.", "Ir(acac)(CO)2": {"fastest_at_400_°C": "Ir(acac)(CO)2 → Ir(acac)(CO) + CO", "log10 of a ceiling on the calculated channels' forward rate per second at 200, 300 and 400 °C": {"ωB97M-V": [-11.7, -6.4, -2.7], "PBE0-D3(BJ)": [-14.8, -9.0, -5.0], "r²SCAN-D4": [-15.8, -9.8, -5.7], "ωB97M(2)": [-13.8, -8.1, -4.2], "CCSD(T)": [-12.9, -7.4, -3.6]}}, "B2H6": {"fastest_at_400_°C": "BH3 → BH + H2", "doubts": ["These are the rates of the route through single BH3 alone, and neither the vapour's rate nor a ceiling on it: at 300 °C it's mostly oligomers, which may decompose far faster by themselves.", "The splitting of B2H6 isn't counted as decomposition. In ωB97M-V, under 0.1% of the formula units in 10 Pa are single BH3 at 100 °C, and 12.3% at 400 °C. The total lacks their reactions with each other, and the oligomers' own channels."], "log10 of the calculated channels' forward rate per second at 200, 300 and 400 °C": {"ωB97M-V": [-31.9, -23.5, -17.6], "PBE0-D3(BJ)": [-34.6, -25.7, -19.4], "r²SCAN-D4": [-33.9, -25.1, -19.0], "ωB97M(2)": [-32.9, -24.3, -18.2], "CCSD(T)": [-30.6, -22.4, -16.6]}}}}, "simulated_growth": {"about": "Simulated every 25 °C. Growth is the metal's atoms a nm² in the last cycle, and counts from 0.15. It's unlimited, as in chemical vapour deposition, if it's over 30 or if a dose of the precursor by itself still deposits over a quarter as much after 200 to 1,900 s of it, on the shared steps, which lack any traps or routes that this cycle's add. That deposit may then still be changing, by tenfold or more. What one reactant deposits otherwise is named at about that share, and etching is a net loss of the metal. Such rates assume an endless supply of gas. Self-limited growth needn't be saturated, since the cycle may clear the residues that stop a reactant by itself. A window is where growth is self-limited, the metal's share of the deposit is within 9 at.% of the film's, the precursor doesn't go on depositing with its residues, and no foreign solid is named. One is named only if it's favoured at the end of every dose (in unlimited growth, of the precursor's), among the elements and the incomplete set of compounds, nearly all binary, that were calculated. The face also has to hold over one atom a nm² of each of its foreign elements, even if only in whole ligands, so a solid may be favoured within a window too. Of several, the one that gains most for each of its atoms is named, though another may be more stable. All four functionals put every checked deposition from a halide, a carbonyl or RuO4 too far uphill, by about half of its enthalpy's mean size, so a lack of growth, or etching, may be false even where they agree.", "doubt": "In the model all sites are alike, and each fragment and top has the best place that was found, so on this face every site can act as the step's edge, and the terraces have no paths of their own. As the precursor lands, a ligand already lets go of much of its hold on the metal, so its binding includes that, and its first barriers aren't those of the whole molecule. Whether a search finds such a form is partly chance, and can make similar precursors' binding differ by over 2 eV. The precursor's carbon has no sink in the model's main runs, so any that stays shuts the face, and limits the growth by assumption. A lack of deposition by the precursor alone, or a window's upper end, is therefore no sign that it's stable. In the other limit, if its carbon can also become graphite with no barrier, which may be too easy, the precursor alone first goes on depositing at 200 °C in rev-vdW-DF2. Only bare C atoms and chains become graphite, so any other fragments can jam the face, and delay that by over 100 K. Near or below the simulated amounts of B*, DFT's layers rebuild the face or react, so their saturation is unsure, and a real face may go on reacting.", "rev-vdW-DF2": {"outcomes": {"50 °C": "no growth of Ir, with solid C favoured", "75 to 100 °C": "no growth of Ir, with solid B13C2 favoured", "125 to 600 °C": "no growth of Ir, with solid B favoured", "625 to 650 °C": "unlimited growth, with solid B favoured"}, "°C": [100, 150, 200, 250, 300, 350, 400], "Ir in a cycle": [0, 0, 0, 0, 0, 0.0054, 0.011], "Ir from the precursor alone, with no sink for its carbon": [0, 0, 0, 0.0083, 0, 0.0052, 0.01], "Ir from the precursor alone, if its residues can form solids, and its carbon graphite, with no barrier": [0, 0.021, 5.5, 8.6, 17, 120, 1000], "C left in broken ligands by its first dose": [11, 19, 18, 14, 11, 11, 11], "at_400_°C_where_the_cycles_give_no_growth": {"left_on_each_nm2": {"B*": 25, "C2*": 5.6}, "most_limiting_step": "C2H2* → C2H2(g), in the dose and purge of Ir(acac)(CO)2. Its barrier on the bare face is 3.42 eV. Made ten times faster both ways, it raises the growth a few cycles later from 0.011 to 3.1, the most of 20 tried that pile up no residue. Over the last 20 of 200 more cycles the mean growth is 3.1 with that haste, and 0.0094 without."}}, "r²SCAN+rVV10": {"outcomes": {"50 °C": "no growth of Ir, with solid C favoured", "75 to 125 °C": "no growth of Ir, with solid B13C2 favoured", "150 to 525 °C": "no growth of Ir, with solid B favoured", "550 to 650 °C": "unlimited growth, with solid B favoured"}, "°C": [100, 150, 200, 250, 300, 350, 400], "Ir in a cycle": [0.0091, 0, 0, 0.0097, 0, 0.0077, 0.019], "Ir from the precursor alone, with no sink for its carbon": [0.011, 0, 0, 0.0056, 0.016, 0.0093, 0.019], "Ir from the precursor alone, if its residues can form solids, and its carbon graphite, with no barrier": [0.012, 0, 0.024, 5.7, 9.2, 27, 180], "C left in broken ligands by its first dose": [9.6, 12, 19, 18, 14, 12, 13], "at_400_°C_where_the_cycles_give_no_growth": {"left_on_each_nm2": {"B*": 25, "C2*": 6.8}, "most_limiting_step": "C2H2* → C2H2(g), in the dose and purge of Ir(acac)(CO)2. Its barrier on the bare face is 3.82 eV. Made ten times faster both ways, it raises the growth a few cycles later from 0.018 to 3.7, the most of 20 tried that pile up no residue. Over the last 20 of 200 more cycles the mean growth is 7.1 with that haste, and 0.018 without."}}, "optB88-vdW": {"outcomes": {"50 °C": "no growth of Ir, with solid C favoured", "75 to 125 °C": "no growth of Ir, with solid B13C2 favoured", "150 to 200 °C": "no growth of Ir, with solid B favoured", "225 to 650 °C": "unlimited growth, with solid B favoured"}, "°C": [100, 150, 200, 250, 300, 350, 400], "Ir in a cycle": [0, 0, 0.067, 0.32, 1.9, 8.0, 25], "Ir from the precursor alone, with no sink for its carbon": [0, 0, 0.028, 0.29, 2.6, 8.1, 25], "Ir from the precursor alone, if its residues can form solids, and its carbon graphite, with no barrier": [0, 0, 0.03, 8.1, 15, 42, 290], "still_changing_in_the_last_cycle": "200 °C", "C left in broken ligands by its first dose": [12, 20, 19, 13, 12, 11, 11], "at_200_°C_where_the_cycles_give_no_growth": {"left_on_each_nm2": {"B*": 24, "CH3C(CH)O*": 3.6, "C2*": 1.2, "CHC*": 0.57}, "most_limiting_step": "None was confirmed. Making C2H2* → C2H2(g) ten times faster both ways raises the growth a few cycles later from 0.064 to 0.2, the most of 18 tried that pile up no residue, but that gain fades. Over the last 20 of 200 more cycles the mean growth is 0.051 with that haste, and 0.036 without. No other step was followed so long."}}, "RPBE": {"outcomes": {"50 °C": "no growth of Ir, with solid C favoured", "75 °C": "no growth of Ir, with solid B13C2 favoured", "100 to 650 °C": "no growth of Ir, with solid B favoured"}, "°C": [100, 150, 200, 250, 300, 350, 400], "Ir in a cycle": [0, 0, 0, 0, 0, 0, 0], "Ir from the precursor alone, with no sink for its carbon": [0, 0, 0, 0, 0, 0, 0], "Ir from the precursor alone, if its residues can form solids, and its carbon graphite, with no barrier": [0, 0, 2.6, 7.0, 36, 780, 11000], "C left in broken ligands by its first dose": [8.7, 14, 15, 12, 11, 11, 11], "at_400_°C_where_the_cycles_give_no_growth": {"left_on_each_nm2": {"B*": 24, "C2*": 5.5}, "most_limiting_step": "C2H2* → C2H2(g), in the dose and purge of Ir(acac)(CO)2. Its barrier on the bare face is 2.56 eV. Made ten times faster both ways, it raises the growth a few cycles later from 0.00041 to 0.14, the most of 23 tried that pile up no residue. Over the last 20 of 200 more cycles the mean growth is 0.14 with that haste, and 0.00022 without."}}, "rev-vdW-DF2, if every adsorbate crowds every other": {"50 to 275 °C": "no growth of Ir, with solid C favoured", "300 to 650 °C": "no growth of Ir, with solid B favoured"}}, "one_simulated_cycle": {"about": "Cycle 100 of rev-vdW-DF2's simulation at 400 °C, on each nm². Only the largest amounts are given.", "doses": [{"dose": "Ir(acac)(CO)2", "gases_given_off_less_taken_up": {"CO(g)": 0.038, "H2(g)": 0.019, "C2H2(g)": 0.013, "Ir(acac)(CO)2(g)": -0.011}, "left_after_its_purge": {"B*": 25, "C2*": 5.6}}, {"dose": "B2H6", "gases_given_off_less_taken_up": {}, "left_after_its_purge": {"B*": 25, "C2*": 5.6}}]}, "simulated_window_up_to_400_°C": {"rev-vdW-DF2": "none", "r²SCAN+rVV10": "none", "optB88-vdW": "none", "RPBE": "none", "agreement": "No functional has one.", "rev-vdW-DF2, if every adsorbate crowds every other": "none"}}